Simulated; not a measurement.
{"formula": "Zn2Ti3O8", "space_group": "P6_3mc", "property": "second-order optical susceptibility", "method": {"name": "r²SCAN perturbation theory to third order, for the electrons at low frequency with the ions held", "program": "The DFT code, with our own scripts for the figures over directions", "known_error": "In our tests on 17 crystals with gaps over 1.5 eV in r²SCAN, a main entry was typically 15% from the one measured with infrared light and at worst 3 times it, in NaNO₂, and small entries were far rougher."}, "notes": ["The response has local fields but no excitons, and keeps r²SCAN's own gap, which is about 2.7 eV on its k-mesh, though a mesh can miss the band edges.", "d is half of χ⁽²⁾, in Voigt's notation with x along a and z along c. Symmetry, and Kleinman's at low frequency, gives the entries that aren't listed, and all change sign in the inverted crystal.", "A powder's d is Kurtz and Perry's root mean square over orientations, which ignores phase matching. The largest d is a size, without its sign.", "Miller's ratio is the powder's d over the cube of the mean linear susceptibility.", "r²SCAN can make the gap of an oxide of Zn far too narrow and the electrons' response too large, as in our tests it made ZnO's d₃₃ three times what Zu et al. (arXiv:2304.14532) measured.", "The remaining notes are on the crystal's structure and ground state.", "The gap in r²SCAN is typically 20 to 30% too narrow, by our tests."], "caution": "Some of these results are doubtful; see the notes after them.", "structure": {"cell": {"a": 5.916, "c": 9.337}, "sites": [["Zn", "2b", "1/3", "2/3", 0], ["Zn", "2b", "1/3", "2/3", 0.388], ["Ti", "6c", 0.1624, 0.8376, 0.6741], ["O", "2a", 0, 0, 0.0665], ["O", "2b", "1/3", "2/3", 0.7851], ["O", "6c", 0.1622, 0.8378, 0.2737], ["O", "6c", 0.4824, 0.5176, 0.5518]], "relaxed_in": "r²SCAN", "starting_structure": "a calculated one from the Materials Project"}, "values": {"powder_d_pm_per_V": 2.44, "largest_d_with_pump_and_harmonic_polarised_alike_pm_per_V": 4.38, "light_polarised_for_that_d": "along c", "d_pm_per_V": {"d33": 4.38, "d31": -2.26}, "refractive_indices_for_light_polarised": {"across c": 2.412, "along c": 2.027}, "miller_ratio_pm_per_V": 0.032}, "ground_state": {"method": "r²SCAN", "program": "dft", "energy_above_hull_meV_per_atom": 42, "magnetic_order": "none"}, "notes_on_the_results": {"notes": ["A vibration at Γ is imaginary, at 65i cm⁻¹, so in r²SCAN the crystal would distort, unless zero-point motion or heat holds it. The values are for the structure as it stands.", "The remaining notes are on the crystal's structure and ground state.", "The crystal lies 42 meV per atom above another structure of this formula, one from the Materials Project in space group P4_332."]}, "run_times": {"this_property": ["r²SCAN DFPT Raman tensors and χ⁽²⁾ with their ground state (26 atoms, 48 k-points, 75-point k-mesh for the density and further k-points of its own for the field's response): 3.9 min on 16 vCPUs (Intel Xeon)."]}}